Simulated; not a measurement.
{"formula": "Eu5(PO4)3Cl", "space_group": "P6_3/m", "property": "magnetic ordering temperature, exchange couplings and magnons", "method": {"name": "r²SCAN+U (U = 5.4 eV on Eu) linear response, with a classical Monte Carlo", "program": "The DFT code and UppASD 6.0.2", "known_error": "It gave 0.5 to 2.9 times the measured one, and came within a quarter for none."}, "notes": ["The spins are turned slightly, with all the electrons free to relax, and the energy is mapped on E = −Σ J e·e over pairs of unit vectors, so a positive J favours parallel spins.", "The Curie–Weiss temperature is much rougher than an ordering temperature, and can have the wrong sign where couplings compete.", "A coupling's neighbours are the number of such pairs that an atom of its first site has, on average.", "With the same couplings, quantum spins S would have mean-field and Curie–Weiss temperatures (S + 1)/S times as large as these classical ones.", "The model leaves out the spins' dipolar energy, which matters where they order at a few kelvin.", "With a U the couplings and magnons may still be too strong. Classical spins order too low, which can hide that in the temperature.", "An element's sites are numbered as they come in the structure.", "The remaining notes are on the crystal's structure and ground state.", "r²SCAN can make the volume of a compound of divalent Eu 5% too small.", "r²SCAN puts europium's filled 4f states too high, so the real gap may be much wider than r²SCAN's.", "r²SCAN can choose the wrong magnetic order, or give one to a crystal that really has none."], "structure": {"cell": {"a": 9.867, "c": 7.157}, "sites": [["Eu", "4f", "1/3", "2/3", 0.0021], ["Eu", "6h", 0.0085, 0.2548, 0.25], ["P", "6h", 0.4079, 0.3721, 0.25], ["O", "6h", 0.1436, 0.6646, 0.25], ["O", "6h", 0.5303, 0.1194, 0.25], ["O", "12i", 0.0921, 0.3586, 0.5754], ["Cl", "2b", 0, 0, 0]], "relaxed_in": "r²SCAN", "starting_structure": "a calculated one from the Materials Project"}, "values": {"curie_temperature_K": 4.6, "mean_field_temperature_K": 8.4, "curie_weiss_temperature_K": 6.7, "model_keeps_the_order": true, "magnon_bandwidth_meV": 1.3, "spin_wave_stiffness_meV_Å2": 1.4, "exchange_stiffness_pJ_per_m": 0.06, "mean_spins_with_what_they_induce_μB": {"Eu1": 7.0, "Eu2": 7.0}, "chief_couplings": [{"pair": "Eu1–Eu1", "distance_Å": 3.55, "neighbours": 1, "J_meV": 1.14}, {"pair": "Eu1–Eu1", "distance_Å": 3.61, "neighbours": 1, "J_meV": 0.73}, {"pair": "Eu1–Eu2", "distance_Å": 4.11, "neighbours": 3, "J_meV": 0.16}, {"pair": "Eu1–Eu2", "distance_Å": 4.22, "neighbours": 3, "J_meV": 0.06}, {"pair": "Eu2–Eu2", "distance_Å": 4.28, "neighbours": 2, "J_meV": 0.18}, {"pair": "Eu2–Eu2", "distance_Å": 4.35, "neighbours": 4, "J_meV": 0.03}]}, "ground_state": {"method": "r²SCAN", "program": "dft", "energy_above_hull_meV_per_atom": 0, "magnetic_order": "ferromagnetic"}, "notes_on_the_results": {"notes": ["Europium's couplings are weak, so they can be sensitive to the PAW data, to the U, and to the orbitals on which that acts, which here are orthogonalised pseudo-atomic ones.", "In this calculation it is an insulator.", "All of one atom's couplings add up to: Eu1 +2.70, Eu2 +1.09 meV. The model fades them out between 7 and 14 Å, and each sum is of the faded ones, though the chief couplings are given whole.", "In the model this order is stable against every small turn, so no spiral, canting or other order lies lower.", "The magnons are from linear spin-wave theory without anisotropy. Their stiffness is the geometric mean of three principal values that run from 1.2 to 1.8 meV Å².", "The response is on a k-mesh of 36 points, with a smearing of 0.05 eV."]}, "run_times": {"this_property": ["r²SCAN+U single point (42 atoms, 36 k-points, spin-polarised, light settings): 18 s on 16 vCPUs (AMD EPYC).", "r²SCAN+U single point with exchange couplings (42 atoms, 36 k-points, spin-polarised): 11 min on 16 vCPUs (Intel Xeon).", "UppASD, classical Heisenberg Monte Carlo temperature scan with the model's ground state and spin waves (10 spins and 984 couplings per cell, supercells of some thousands of spins): 2.8 min on 2 vCPUs (AMD EPYC).", "Together these used 3.0 vCPU-hours."]}}